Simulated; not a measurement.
{"formula": "Fr2MnBr6", "space_group": "Fm-3m", "property": "relaxed structure and formation energy", "method": {"name": "r²SCAN+U+rVV10 (U = 1.7 eV on Mn)", "program": "dft", "known_error": "On oxides and halides with a U in our tests, it missed measured formation enthalpies by 0.03 eV per atom and volumes by 2% on average."}, "notes": ["DFT took every step of the relaxation. No distortion of lower symmetry was looked for, except any that an order of spins or orbitals brings, so the crystal may be unstable against one.", "The values with spin–orbit coupling rest on a further run, with no atom moved and the spins started along c. All the others leave it out.", "The hull is built from a list of measured and predicted phases of these elements, in the same method. Most of those were relaxed by a learned potential and then loosely by DFT, which in a few left the potential's cell as it was.", "The energies of the metals with a U, and of O₂, F₂ and Cl₂, each have a shift that is fitted to measured formation enthalpies.", "The formation energy is relative to bcc Fr (a calculated form, as the solid has never been made), Mn's fitted energy and solid Br₂.", "Our list of phases has no other structure of this formula, so none was compared.", "Nearly all the compounds of Fr from which the hull is built are copies of like elements' compounds, so a missing competing phase is likelier than usual.", "Francium has no stable isotope, so this crystal is radioactive.", "Its gap is called direct or indirect in the zone of the magnetic cell, which is twice as large as the crystal's primitive cell and folds its bands.", "In our tests on five chlorides and bromides, the gap in r²SCAN with a U was up to 1.5 eV too narrow.", "r²SCAN+U+rVV10 can choose the wrong magnetic order, or give one to a crystal that really has none."], "values": {"formation_energy_eV_per_atom": -1.341, "energy_above_hull_meV_per_atom": 34, "band_gap_eV": 0.58, "gap_is_direct": false, "least_direct_gap_eV": 0.6, "density_g_per_cm3": 5.31, "volume_Å3_per_atom": 34.06, "magnetic_order": "antiferromagnetic", "kind_of_order_is_decided_in_this_method": true, "net_moment_μB_per_formula_unit": 0.0, "formation_energy_with_spin_orbit_eV_per_atom": -1.341, "band_gap_with_spin_orbit_eV": 0.5, "dimensions_of_bonding": 3, "is_polar": false, "nearest_neighbours_Å": {"Mn–Br": 2.49, "Fr–Br": 3.79}, "neighbours": {"Fr": "12 Br at 3.79 Å [FrBr₁₂ cuboctahedron]", "Mn": "6 Br at 2.49 Å [MnBr₆ octahedron]", "Br": "1 Mn at 2.49 Å and 4 Fr at 3.79 Å"}, "lowest_mixture_of_other_formulas": [{"formula": "FrMnBr3", "space_group": "P6_3/mmc", "share_of_atoms": 0.556, "formation_energy_eV_per_atom": -1.622, "structure_is_by_analogy": true}, {"formula": "FrBr3", "space_group": "Pnma", "share_of_atoms": 0.444, "formation_energy_eV_per_atom": -1.066, "structure_is_by_analogy": true}], "energy_above_that_mixture_meV_per_atom": 34}, "structure": {"cell": {"a": 10.704}, "sites": [["Fr", "8c", 0.25, 0.25, 0.25], ["Mn", "4a", 0, 0, 0], ["Br", "24e", 0.2326, 0, 0]], "relaxed_in": "r²SCAN+U+rVV10 (U = 1.7 eV on Mn)", "before_relaxation": {"source": "a guess, made by putting other elements into another crystal's structure, with its cell estimated from like compounds, by learned potentials and a fit to DFT's volumes", "space_group": "Fm-3m", "cell": {"a": 10.871}, "sites": [["Fr", "8c", 0.25, 0.25, 0.25], ["Mn", "4a", 0, 0, 0], ["Br", "24e", 0.2296, 0, 0]]}}, "notes_on_the_results": {"notes": ["The relaxed crystal is itself among the listed phases, one built by analogy with a form of Cs₂MnCl₆.", "Occupations of the d shells' natural orbitals, out of 1 for each spin, with U = 1.7 eV on Mn: Mn, majority 1.00 × 3, 0.75 × 2 and minority 0.27 × 2, 0.07 × 3."]}, "run_times": {"relaxation_and_ground_state": ["r²SCAN+U+rVV10 single point, 5 runs (spin-polarised): from 25 s (9 atoms, 4×4×4 k-mesh, light settings) to 63 s (9 atoms, 128 k-points) on 4 vCPUs (Intel Xeon), summing to 3.4 min.", "r²SCAN+U+rVV10 single point, 2 runs (18 atoms, spin-polarised): 8 s (32 k-points, light settings) and 51 s (64 k-points) on 16 vCPUs.", "r²SCAN+U+rVV10 relaxation (9 atoms, 4×4×4 k-mesh, spin-polarised, 7 steps): 79 s on 16 vCPUs (Intel Xeon).", "r²SCAN+U+rVV10 single point with band energies, 4 runs (18 atoms, spin-polarised): from 21 s (64 k-points, bands at 11 k-points) to 54 s (64 k-points, bands at 39 k-points) on 16 vCPUs, summing to 2.5 min.", "r²SCAN+U+rVV10+SOC single point with band energies (18 atoms, 25 k-points, bands at 8 k-points): 4.1 min on 16 vCPUs (Intel Xeon).", "Together these used 2.6 vCPU-hours."]}}